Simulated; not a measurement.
{"formula": "Cu3Cr4Ti2Se12", "space_group": "C2/c", "property": "magnetic ground state among collinear orders", "method": {"name": "r²SCAN", "program": "dft", "known_error": "On metals of V to Ni other than oxides and halides in our tests, it told rightly whether a magnet has a net moment or is an antiferromagnet in 82 of 96, made strong magnets' net moments 14% too large on average, and gave moments to 13 of 22 that have no magnetic order. Its competing phases and elements may have used any of our builds. Put on one zero, their energies agreed within 0.13 meV per atom in nine of ten, but about one magnetic run in fifty ended in another state."}, "notes": ["The moments are spins alone, and a site's is that within a sphere whose radius is about 0.4 of its atom's shortest bond.", "A label such as Cu1 counts that element's sites, in the structure's order.", "The polarisation is averaged over about 0.1 eV.", "Moments that are too large can reverse the polarisation's sign, as they do in iron.", "In our tests r²SCAN made most magnetic metals' net moments too large, a few by over half. A weak moment can be several times too large, and even a large one may not be real.", "Without a U, r²SCAN can turn an insulating sulfide or selenide with moments into a metal, as r²SCAN did GaV₄S₈ in our tests, though most such metals had no gap in HSE06 either."], "caution": "Some of these results are doubtful; see the notes after them.", "structure": {"cell": {"a": 10.449, "b": 10.437, "c": 16.42, "beta": 107.54}, "sites": [["Cu", "4e", 0, 0.8686, 0.25], ["Cu", "8f", 0.1641, 0.3784, 0.5808], ["Cr", "4a", 0, 0, 0], ["Cr", "4c", 0.25, 0.25, 0], ["Cr", "8f", 0.1671, 0.496, 0.3332], ["Ti", "8f", 0.0842, 0.246, 0.166], ["Se", "8f", 0.0084, 0.2432, 0.0033], ["Se", "8f", 0.0779, 0.4909, 0.1707], ["Se", "8f", 0.0874, 0.0012, 0.1622], ["Se", "8f", 0.1609, 0.2515, 0.3305], ["Se", "8f", 0.174, 0.2605, 0.8379], ["Se", "8f", 0.2446, 0.008, 0.0059]], "relaxed_in": "r²SCAN", "starting_structure": "a calculated one from the Materials Project"}, "values": {"magnetic_order": "ferromagnetic", "kind_of_order_is_decided_in_this_method": true, "net_moment_μB_per_formula_unit": 11.48, "magnetisation_T": 0.31, "site_moments_μB": {"Cu1": -0.06, "Cu2": -0.07, "Cr1": 2.89, "Cr2": 2.89, "Cr3": 2.89, "Ti": 0.08, "Se1": -0.08, "Se2": -0.07, "Se3": -0.07, "Se4": -0.05, "Se5": -0.08, "Se6": -0.11}, "spin_polarisation_at_fermi_level_percent": 47, "list_of_orders": [{"order": "parallel spins", "energy_meV_per_magnetic_atom": 0}, {"order": "spins opposed in 1/4 of the Cr1–Cr2 pairs at 3.69 Å, 1/4 of the Cr2–Cr3 pairs at 3.72 Å and none of the Cr3–Cr3 pairs at 3.73 Å", "energy_meV_per_magnetic_atom": 6.7}, {"order": "spins opposed in none of the Cr1–Cr2 pairs at 3.69 Å, none of the Cr2–Cr3 pairs at 3.72 Å and all of the Cr3–Cr3 pairs at 3.73 Å", "energy_meV_per_magnetic_atom": 8.2}, {"order": "spins opposed in all of the Cr1–Cr2 pairs at 3.69 Å, none of the Cr2–Cr3 pairs at 3.72 Å and none of the Cr3–Cr3 pairs at 3.73 Å", "energy_meV_per_magnetic_atom": 25}]}, "ground_state": {"method": "r²SCAN", "program": "dft", "energy_above_hull_meV_per_atom": 0}, "notes_on_the_results": {"notes": ["By their coarse meshes of k-points, the list's energies can be several meV off.", "This is the lowest state found from 11 collinear starts. The list's distances and energies, per Cr, are from rougher runs with fewer k-points, on the structure relaxed from parallel spins. With the full k-points, and relaxed only where that promised a gain, the best other state lies 7.0 meV per Cr higher. The list leaves out further states, from +16.0 up."]}}